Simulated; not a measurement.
{"formula": "CaLa4Se5", "space_group": "I4/m", "property": "optical response and colour of a metal", "method": {"name": "r²SCAN+rVV10", "program": "dft", "known_error": "In our tests on 21 metals, its reflectance near 633 nm missed the measured one by 4 percentage points in the median, but by 19 to 28 in copper, TiN and AuAl₂, and in an earlier test by 38 in VN."}, "notes": ["The spectrum is that of independent particles, without local fields or spin–orbit coupling. The free electrons' damping isn't calculated, but taken as 0.1 eV. The transitions between bands are smeared by 0.1 eV, and their lifetimes, which would smooth peaks and dips, are left out.", "A reflectance is a flat surface's at normal incidence, and the colour is that of its mirror reflection in daylight. They and ε are means over polarisations. The film is free-standing and has that mean ε, and the sunlight is AM1.5G. The sphere is far smaller than the wavelength, and a value for a range is a mean over photon energy. The dip is the lowest clear local minimum from 390 to 750 nm, and its place is only rough.", "r²SCAN+rVV10 misplaces the f levels of La, so the transitions from or to them are unreliable.", "The lowest plasmon is taken as the first energy at which ε₁ rises through zero with an ε₂ under 2, or under 5 if that zero is sharp. The strongest peak of energy loss can lie far higher. Over 8 eV ε₁ often grazes zero, so the plasmon can be many eV wide, and another zero could have counted. Its energy hasn't been tested against measurement."], "structure": {"cell": {"a": 9.561, "c": 6.049}, "sites": [["Ca", "2a", 0, 0, 0], ["La", "8h", 0.1982, 0.4019, 0], ["Se", "2b", 0, 0, 0.5], ["Se", "8h", 0.0981, 0.7087, 0]], "relaxed_in": "r²SCAN+rVV10", "starting_structure": "a calculated one from the Alexandria database"}, "values": {"unscreened_plasma_energy_of_free_electrons_eV": 4.15, "least_unscreened_plasma_energy_over_polarisations_eV": 3.86, "polarisation_of_plasmon_and_onset": "along c", "lowest_plasmon_eV": 11.28, "interband_onset_eV": null, "reflectance_percent": {"450 nm": 10, "550 nm": 22, "633 nm": 20, "650 nm": 25}, "permittivity_at_633_nm": {"ε1": 0.19, "ε2": 2.3}, "dip_in_reflectance": {"wavelength_nm": 420, "reflectance_percent": 8}, "interband_ε2": {"0.5 eV": 31, "0.75 eV": 7.6, "1 eV": 3.7, "1.25 eV": 2.2, "1.5 eV": 1.9, "2 eV": 2.3, "3 eV": 1.3, "5 eV": 7.6}, "colour_CIELAB": {"L*": 51, "a*": -8, "b*": 20, "C*": 21}, "sunlight_absorbed_by_an_opaque_piece_percent": 49, "daylight_through_a_10_nm_film_percent": 72, "width_of_hyperbolic_range_eV": 0.0, "absorption_of_a_small_sphere_in_water_um2_per_um3": {"400 to 700 nm": 23, "700 to 1350 nm": 28}, "mean_interband_ε2_from_800_to_2500_nm": 6.4}, "ground_state": {"method": "r²SCAN+rVV10", "program": "dft", "energy_above_hull_meV_per_atom": 26, "magnetic_order": "none"}, "notes_on_the_results": {"notes": ["The free electrons' plasma energy is 4.15 eV (3.9 across c and 4.7 along c). The plasmon is given for light polarised along c, where the crystal conducts best. That polarisation's ε₁ first rises through zero at 1.92 eV, but with an ε₂ of 2.1 that is too damped to count as a plasmon. With such a loss a zero counts only if its width is under a fifth of its energy, and this one's width is 0.40 eV. The lowest zero that is sharp, or has little loss, is the plasmon at 11.28 eV.", "Up to 8 eV, the mean ε₂ of the transitions between bands has local peaks of 3.4 at 2.2 eV and 8.5 at 5.6 eV. For light polarised along c, the ε₂ of the transitions between bands is already over 1 at 0.3 eV, the lowest energy that is looked at, so no onset is given. But it falls under 1 higher up. Counting only energies below 5 eV, it stays there longest from 3.09 eV, and that stretch ends at 3.47 eV. A clear window, in which it stays under 1 just above the plasmon, is looked for only where the plasmon lies under 5 eV.", "At 633 nm, depending on the polarisation, it reflects 21% across c and 17% along c, a contrast of 5 points by the unrounded values.", "Between 0.5 and 5 eV, a small sphere of it in water absorbs with its most prominent peak at 1.62 eV, where its cross-section for each volume is 77 μm² per μm³ and ε is −3.3 + 1.8i for the polarisation that absorbs most. The sphere's plasmon needs ε₁ near −3.5 and a small ε₂."]}, "run_times": {"this_property": ["r²SCAN+rVV10 single point with independent-particle optics (10 atoms, 256 k-points, 128-point k-mesh for the optics, 199 bands, k·p interpolation between the k-points): 50 s on 16 vCPUs (AMD EPYC)."]}}